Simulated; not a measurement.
{"formula": "TaNb4Mo5", "space_group": "P4/mmm", "property": "surface energy and work function", "of": {"face": "(0 0 1)", "terminations": ["Mo, with Ta at 1.61 Å beneath it as cut", "Nb, with Mo at 1.61 Å, Nb at 3.22 Å, Mo at 4.83 Å, Nb at 6.44 Å, Mo at 8.05 Å and Nb at 9.66 Å beneath it as cut"]}, "method": {"name": "r²SCAN on a slab", "program": "dft", "known_error": "In our r²SCAN tests, work functions were 0.2 eV too low on average and up to 0.7 (37 faces of 16 crystals), and five elements' mean surface energies within 21% of measurement; compounds' are untested."}, "notes": ["The surface stress is rough: in our test on one face of a metal, it went from 0.8 to 1.9 N/m with the mesh and the thickness.", "The cut breaks 38.7 Nb–Mo (2.78 Å), 9.7 Mo–Mo (3.22 Å) and 9.7 Ta–Nb (3.21 Å) bonds per nm², for the two new faces together.", "The slab's two sides differ, so its energy and stress are their means, and any pair of numbers is in the order of the terminations.", "The slab is bare and stoichiometric. A learned potential (PET-OMat) chose its cut and starting positions, from which r²SCAN relaxed it, with its middle held. A reconstruction may have been missed, and no other thickness was tried.", "The values leave out spin–orbit coupling."], "structure": {"cell": {"a": 3.217, "c": 16.087}, "sites": [["Ta", "1a", 0, 0, 0], ["Nb", "2g", 0, 0, 0.1998], ["Nb", "2g", 0, 0, 0.4], ["Mo", "1d", 0.5, 0.5, 0.5], ["Mo", "2h", 0.5, 0.5, 0.1001], ["Mo", "2h", 0.5, 0.5, 0.3]], "relaxed_in": "r²SCAN", "starting_structure": "a calculated one from the Alexandria database", "slab": {"atoms": 10, "thickness_A": 16.1, "surface_cell": {"a": 3.22, "b": 3.22, "gamma": 90.0}}}, "values": {"mean_surface_energy_J_per_m2": 3.43, "work_function_eV": [3.8, 3.79], "mean_tensile_surface_stress_averaged_over_directions_N_per_m": 2.1, "outer_atoms_move_out_from_slab_middle_A": [{"Mo": -0.13}, {"Nb": -0.12}]}, "ground_state": {"method": "r²SCAN", "program": "dft", "energy_above_hull_meV_per_atom": 2, "magnetic_order": "none"}, "notes_on_the_results": {"notes": ["Another cut of this face gives 3.4 J/m², as the mean of its two sides."]}, "run_times": {"this_property": ["The learned potential PET-OMat, first guess at the structure, which DFT may not use (10 atoms): 6 s on 4 vCPUs (Intel Xeon).", "The learned potential PET-OMat, screening and relaxations of candidate slabs, 4 runs (at most 112 atoms): from 31 s (1 face) to 2.8 min (15 faces) on 16 vCPUs, summing to 4.5 min.", "r²SCAN relaxation in a fixed cell, 4 runs (cell with vacuum): from 9 s (10 atoms, 144 k-points, 4 steps) to 1.8 min (20 atoms, 72 k-points, 5 steps) on 16 vCPUs, summing to 4.3 min.", "r²SCAN single point, 7 runs: from 11 s (10 atoms, 1,445 k-points) to 63 s (40 atoms, 68 k-points, cell with vacuum) on 16 vCPUs (AMD EPYC), summing to 3.3 min.", "r²SCAN single point (10 atoms, 289 k-points, cell with vacuum): 26 s on 4 vCPUs (Intel Xeon).", "Together these used 3.3 vCPU-hours.", "These runs were for 4 cuts of its faces together."]}}